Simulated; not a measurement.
{"formula": "Cs4CaNi3F12", "space_group": "R-3m", "property": "infrared spectrum", "method": {"name": "r²SCAN+U (U = 2.4 eV on Ni), from the harmonic vibrations at Γ and the Born charges, with those charges from Berry phases, and with the electronic permittivity in HSE06", "program": "dft", "known_error": "In our tests of r²SCAN on 200 measured infrared and Raman lines of 41 crystals, half of the frequencies were within 1.6% and nine in ten within 7%, soft ones worst, but no intensity was compared with a measurement; none of those tests was on a magnet."}, "notes": ["In our tests HSE06's electronic permittivity was 5% below the measured one in MnO, and 7 to 25% below PBEsol+U's in four oxides.", "By symmetry, the optical modes are 7A1g + 9Eg, seen in Raman spectra alone; 8A2u + 10Eu, seen in infrared spectra alone; and 2A1u + 2A2g, seen in neither.", "Only a few kinds of bond are examined in naming a mode's motion, so it may also stretch others.", "The lines are at their harmonic, transverse frequencies. Stability away from Γ wasn't calculated. Intensities are areas, averaged over directions and for a mole of the formula as it's written. A relative one has the largest as 100, and is null where symmetry forbids the line. Brackets give the direction of the field that is absorbed. Only the main shares of the kinetic energy are given.", "The remaining notes are on the crystal's structure and ground state.", "In our tests on five chlorides and bromides, the gap in r²SCAN with a U was up to 1.5 eV too narrow. We have tested no fluoride, whose gap may be several eV too narrow.", "r²SCAN+U can choose the wrong magnetic order, or give one to a crystal that really has none."], "caution": "The crystal's structure or ground state is in some doubt; see the notes after the results.", "values": {"infrared_active_lines": 18, "strongest_line_cm-1": 392, "its_intensity_km_per_mol": 1491, "total_intensity_km_per_mol": 3924, "highest_polar_longitudinal_frequency_cm-1": 478, "lines": [{"frequency_cm-1": 62, "symmetry": "Eu (⊥ c)", "relative_intensity": 0, "raman_active": false, "kinetic_energy": "Cs 85%"}, {"frequency_cm-1": 64, "symmetry": "Eg", "relative_intensity": null, "raman_active": true, "kinetic_energy": "Cs 84%"}, {"frequency_cm-1": 64, "symmetry": "A1g", "relative_intensity": null, "raman_active": true, "kinetic_energy": "Cs 100%"}, {"frequency_cm-1": 68, "symmetry": "A2u (∥ c)", "relative_intensity": 1, "raman_active": false, "kinetic_energy": "Cs 91%"}, {"frequency_cm-1": 72, "symmetry": "A1g", "relative_intensity": null, "raman_active": true, "kinetic_energy": "Cs 99%"}, {"frequency_cm-1": 77, "symmetry": "Eg", "relative_intensity": null, "raman_active": true, "kinetic_energy": "Cs 96%"}, {"frequency_cm-1": 84, "symmetry": "A2u (∥ c)", "relative_intensity": 6, "raman_active": false, "kinetic_energy": "Cs 53%, F 23%, Ni 20%"}, {"frequency_cm-1": 103, "symmetry": "Eu (⊥ c)", "relative_intensity": 17, "raman_active": false, "kinetic_energy": "Cs 47%, F 28%, Ni 22%"}, {"frequency_cm-1": 108, "symmetry": "Eg", "relative_intensity": null, "raman_active": true, "kinetic_energy": "F 67%, Cs 18%, Ni 15%", "motion": "turns Ni₃F₁₂ groups"}, {"frequency_cm-1": 112, "symmetry": "A2g", "relative_intensity": null, "raman_active": false, "kinetic_energy": "F 100%", "motion": "turns Ni₃F₁₂ groups"}, {"frequency_cm-1": 113, "symmetry": "Eu (⊥ c)", "relative_intensity": 0, "raman_active": false, "kinetic_energy": "F 57%, Ni 28%", "motion": "bends Ni₃F₁₂ groups"}, {"frequency_cm-1": 143, "symmetry": "A1u", "relative_intensity": null, "raman_active": false, "kinetic_energy": "F 100%", "motion": "bends Ni₃F₁₂ groups"}, {"frequency_cm-1": 150, "symmetry": "Eg", "relative_intensity": null, "raman_active": true, "kinetic_energy": "F 79%, Ni 19%", "motion": "bends Ni₃F₁₂ groups"}, {"frequency_cm-1": 159, "symmetry": "A2g", "relative_intensity": null, "raman_active": false, "kinetic_energy": "F 100%", "motion": "bends Ni₃F₁₂ groups"}, {"frequency_cm-1": 169, "symmetry": "Eu (⊥ c)", "relative_intensity": 0, "raman_active": false, "kinetic_energy": "F 81%, Ni 15%", "motion": "bends Ni₃F₁₂ groups"}, {"frequency_cm-1": 171, "symmetry": "A1g", "relative_intensity": null, "raman_active": true, "kinetic_energy": "F 54%, Ni 46%", "motion": "bends Ni₃F₁₂ groups"}, {"frequency_cm-1": 181, "symmetry": "A1u", "relative_intensity": null, "raman_active": false, "kinetic_energy": "F 100%", "motion": "bends Ni₃F₁₂ groups"}, {"frequency_cm-1": 187, "symmetry": "A2u (∥ c)", "relative_intensity": 0, "raman_active": false, "kinetic_energy": "F 54%, Ni 24%, Ca 22%", "motion": "bends Ni₃F₁₂ groups"}, {"frequency_cm-1": 205, "symmetry": "Eu (⊥ c)", "relative_intensity": 22, "raman_active": false, "kinetic_energy": "F 70%, Ni 22%", "motion": "bends Ni₃F₁₂ groups"}, {"frequency_cm-1": 211, "symmetry": "Eg", "relative_intensity": null, "raman_active": true, "kinetic_energy": "F 98%", "motion": "bends Ni₃F₁₂ groups"}, {"frequency_cm-1": 233, "symmetry": "A2u (∥ c)", "relative_intensity": 28, "raman_active": false, "kinetic_energy": "F 51%, Ca 41%"}, {"frequency_cm-1": 235, "symmetry": "A1g", "relative_intensity": null, "raman_active": true, "kinetic_energy": "F 77%, Ni 23%", "motion": "bends Ni₃F₁₂ groups"}, {"frequency_cm-1": 236, "symmetry": "Eu (⊥ c)", "relative_intensity": 17, "raman_active": false, "kinetic_energy": "Ca 48%, F 36%, Ni 15%"}, {"frequency_cm-1": 241, "symmetry": "Eg", "relative_intensity": null, "raman_active": true, "kinetic_energy": "F 64%, Ni 36%"}, {"frequency_cm-1": 257, "symmetry": "Eg", "relative_intensity": null, "raman_active": true, "kinetic_energy": "F 99%"}, {"frequency_cm-1": 259, "symmetry": "Eu (⊥ c)", "relative_intensity": 8, "raman_active": false, "kinetic_energy": "F 87%", "motion": "bends Ni₃F₁₂ groups"}, {"frequency_cm-1": 279, "symmetry": "A2u (∥ c)", "relative_intensity": 0, "raman_active": false, "kinetic_energy": "Ni 59%, Ca 21%, F 20%", "motion": "bends Ni₃F₁₂ groups"}, {"frequency_cm-1": 282, "symmetry": "Eu (⊥ c)", "relative_intensity": 0, "raman_active": false, "kinetic_energy": "F 60%, Ni 22%, Ca 18%", "motion": "stretches Ni–F antisymmetrically"}, {"frequency_cm-1": 331, "symmetry": "Eg", "relative_intensity": null, "raman_active": true, "kinetic_energy": "F 97%", "motion": "stretches Ni–F"}, {"frequency_cm-1": 341, "symmetry": "A2u (∥ c)", "relative_intensity": 48, "raman_active": false, "kinetic_energy": "F 69%, Ni 31%", "motion": "stretches Ni–F"}, {"frequency_cm-1": 379, "symmetry": "Eg", "relative_intensity": null, "raman_active": true, "kinetic_energy": "F 82%, Ni 18%", "motion": "stretches Ni–F antisymmetrically"}, {"frequency_cm-1": 379, "symmetry": "Eu (⊥ c)", "relative_intensity": 2, "raman_active": false, "kinetic_energy": "F 79%", "motion": "stretches Ni–F"}, {"frequency_cm-1": 384, "symmetry": "A1g", "relative_intensity": null, "raman_active": true, "kinetic_energy": "F 75%, Ni 24%", "motion": "stretches Ni–F"}, {"frequency_cm-1": 392, "symmetry": "Eu (⊥ c)", "relative_intensity": 100, "raman_active": false, "kinetic_energy": "F 70%, Ni 28%", "motion": "stretches Ni–F"}, {"frequency_cm-1": 433, "symmetry": "A1g", "relative_intensity": null, "raman_active": true, "kinetic_energy": "F 100%", "motion": "stretches Ni–F symmetrically"}, {"frequency_cm-1": 434, "symmetry": "A2u (∥ c)", "relative_intensity": 8, "raman_active": false, "kinetic_energy": "F 80%, Ni 19%", "motion": "stretches Ni–F"}, {"frequency_cm-1": 466, "symmetry": "A2u (∥ c)", "relative_intensity": 2, "raman_active": false, "kinetic_energy": "F 75%, Ni 17%", "motion": "stretches Ni–F"}, {"frequency_cm-1": 480, "symmetry": "A1g", "relative_intensity": null, "raman_active": true, "kinetic_energy": "F 93%", "motion": "stretches Ni–F symmetrically"}]}, "structure": {"cell": {"a": 6.222, "c": 30.075}, "sites": [["Cs", "6c", 0, 0, 0.1307], ["Cs", "6c", 0, 0, 0.285], ["Ca", "3a", 0, 0, 0], ["Ni", "3b", 0, 0, 0.5], ["Ni", "6c", 0, 0, 0.4102], ["F", "18h", 0.1414, 0.8586, 0.4564], ["F", "18h", 0.1583, 0.8417, 0.6248]], "relaxed_in": "r²SCAN+U (U = 2.4 eV on Ni)", "starting_structure": "a calculated one from the Materials Cloud three-dimensional crystals database, as copied in the data set Massive Atomic Diversity"}, "ground_state": {"method": "r²SCAN+U", "program": "dft", "energy_above_hull_meV_per_atom": 0, "magnetic_order": "ferromagnetic", "kind_of_order_is_decided_in_this_method": false}, "notes_on_the_results": {"notes": ["The Born charges, as means over directions and each element's atoms, are 1.37 for Cs, 2.55 for Ca, 2.02 for Ni and −1.17 for F. A line's dipole needn't follow from the mean Born charges, since their principal values run from −1.67 to −0.89 for F.", "The remaining notes are on the crystal's structure and ground state.", "The magnetic order is undecided, since the lowest states are too close to rank with confidence."]}, "run_times": {"this_property": ["r²SCAN+U finite-difference Γ-point phonons with their ground state (20 atoms, 32 k-points, spin-polarised): 2.7 min on 16 vCPUs (AMD EPYC).", "r²SCAN+U single point with Berry-phase polarisation (20 atoms, 4×4×4 k-mesh, spin-polarised): 18 s on 4 vCPUs (AMD EPYC).", "r²SCAN+U single point with Berry-phase polarisation, 16 runs (20 atoms, 4×4×4 k-mesh, spin-polarised): 13 to 30 s each on 16 vCPUs (AMD EPYC), summing to 5.8 min.", "HSE06 single point (20 atoms, 16 k-points, spin-polarised): 27 s on 16 vCPUs (AMD EPYC).", "HSE06 DFPT permittivity and Born charges with their ground state (20 atoms, 16 k-points, further k-points of its own for the field's response, spin-polarised): 3.1 min on 32 vCPUs (AMD EPYC).", "Together these used 4.1 vCPU-hours."]}}